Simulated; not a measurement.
{"formula": "LaNiPdSb2", "space_group": "P4/nmm", "property": "orbital make-up of the electronic states", "method": {"name": "r²SCAN, with Löwdin's projections of the states", "program": "our DFT code", "known_error": "In our tests on 61 crystals, our DFT code and VASP agreed within 0.05 eV on a centre and 1 point on a share nine times in ten, but another choice of orbitals often changes a share by 10 to 60% of itself, and typically moves a centre by 0.1 eV, or by 0.3 for an early metal's d and 0.7 for a metal's p."}, "notes": ["Our DFT code projects the states on free atoms' orbitals, made orthogonal by Löwdin's method, and our own script averages over energy, so counts and shares are approximate.", "A shell's centre is the mean energy of the middle 80% of its filled states, over all its element's atoms, and its marks are the means around their 10% and 90% points. Its count includes its share of the bonds, so a formally empty shell has one too.", "Energies are from the Fermi level, and states are counted down to −12 eV, or −17 for La 5d, Sb 5s and Sb 5p. A shell may have gaps between its marks, so its centre is a mean and needn't be a level. Weight in a distant band can pull a mark far out, and the centre too.", "Densities of states are of both spins, and are converged to about 5%, except beside narrow peaks and in dips. Those at the Fermi level are averaged over about 0.1 eV, so beside a steep edge they take in its tail.", "The rest of the states lies in shells that aren't named, such as most elements' outer s, or in no orbital, as between the atoms. Most metals' empty p shells aren't projected on, so their neighbours' counts and shares take in part of that weight.", "The d shell of La is wide enough to take in part of the neighbours' states, so its weight in the filled states and at the Fermi level can be too high.", "The f shell of La is empty in the free atom, so its count is mixed in from other states, and its weight in the filled states and at the Fermi level depends much on the projection.", "These states are calculated without spin–orbit coupling, which would split Sb 5p."], "values": {"filled_shells": {"La 5d": {"electrons_per_atom": 2.2, "centre_eV": -2.48, "lower_mark_eV": null, "upper_mark_eV": -0.4}, "La 4f": {"electrons_per_atom": 0.2, "centre_eV": -1.71, "lower_mark_eV": -4.8, "upper_mark_eV": -0.2}, "Ni 3d": {"electrons_per_atom": 9.0, "centre_eV": -1.69, "lower_mark_eV": -3.1, "upper_mark_eV": -0.7}, "Pd 4d": {"electrons_per_atom": 9.3, "centre_eV": -3.69, "lower_mark_eV": -5.2, "upper_mark_eV": -2.0}, "Sb 5s": {"electrons_per_atom": 1.6, "centre_eV": -9.95, "lower_mark_eV": -11.5, "upper_mark_eV": -4.3}, "Sb 5p": {"electrons_per_atom": 3.5, "centre_eV": -3.69, "lower_mark_eV": -5.9, "upper_mark_eV": -0.9}}, "states_at_the_fermi_level_per_eV_per_atom": 0.45, "mean_states_per_eV_per_atom_in_ranges_from_the_fermi_level": {"−1.5 to 0 eV": 0.82, "−0.3 to 0 eV": 0.52, "0 to 0.3 eV": 0.39, "0 to 1.5 eV": 0.36}, "shares_at_the_fermi_level_percent": {"Sb 5p": 28, "Ni 3d": 26, "La 5d": 24, "Pd 4d": 10, "La 4f": 4, "Sb 5s": 3, "the rest": 6}, "states_at_the_fermi_level_per_eV_per_atom_of_its_element": {"La 5d": 0.53, "La 4f": 0.09, "Ni 3d": 0.58, "Pd 4d": 0.22, "Sb 5s": 0.035, "Sb 5p": 0.31}}, "structure": {"origin_choice": 2, "cell": {"a": 4.544, "c": 10.541}, "sites": [["La", "2c", 0.25, 0.25, 0.2283], ["Ni", "2a", 0.75, 0.25, 0], ["Pd", "2c", 0.25, 0.25, 0.6373], ["Sb", "2b", 0.75, 0.25, 0.5], ["Sb", "2c", 0.25, 0.25, 0.8867]], "relaxed_in": "r²SCAN", "starting_structure": "a calculated one from the Open Quantum Materials Database"}, "ground_state": {"method": "r²SCAN", "program": "our DFT code", "energy_above_hull_meV_per_atom": 61, "magnetic_order": "none"}, "notes_on_the_results": {"notes": ["Part of La 5d lies far down, among the s bands, which pull its lower mark down to −7.6 eV, so that isn't given as a value.", "Within 1.5 eV of the Fermi level the density of states, per eV and atom and averaged over about 0.1 eV, is highest (2.15) at the lower end of that range. Within 1.5 eV of the Fermi level it is lowest (0.27) at +0.95 eV.", "The remaining notes are on the crystal's structure and ground state.", "The crystal lies 61 meV per atom above another structure of this formula, one from OQMD in space group P4/nmm too but with its atoms arranged differently."]}, "run_times": {"this_property": ["Our DFT code, r²SCAN single point with density of states (10 atoms, 256 k-points, 1,575-point k-mesh for the density of states): 35 s on 16 vCPUs (Intel Xeon)."]}}